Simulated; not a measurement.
{"material": "amorphous In₄₆Sn₂₉Si₂₅ oxide", "family": "amorphous oxide semiconductors", "design": {"base": "In", "second": "Sn", "second_percent": 29, "third": "Si", "third_percent": 25, "fourth": null, "fourth_percent": 0}, "nominal_atomic_percent": {"In": 16.61, "O": 63.9, "Si": 9.03, "Sn": 10.47}, "method": "The learned potential PET-MAD-S 1.6 cooled 6 melts of about 99 atoms (starting temperature 3500 to 4500 K) at 77 to 98 K/ps, with its pressure corrected to DFT's, to 45% of their starting temperature, and then to 300 K in a few ps. r²SCAN+rVV10 then relaxed each glass's atoms and volume at 0 K. Springs kept the hot anions from pairing. So fast a quench leaves more disorder than a real glass has, and the composition may really crystallise or unmix. VASP then calculated the cells in r²SCAN+rVV10 at one k-point, without spin. A cell counts as relaxed if no force is over 0.15 eV/Å. A learned potential proposes how the ions follow a strain or a field, and directions in which it slides are pinned. That can leave one cell's modulus a fifth too high. The moduli are Voigt's averages, an upper bound. Neighbours are counted within 1.32 times the cation's usual distance to its three nearest anions, and their means are over the cations. The mean bond length averages each kind of bond's median. The formation energy is from the elements' crystals and molecules, whose runs had their own cutoff and k-meshes, with no correction. The electrons' responses are plain r²SCAN's. ε∞ is from our DFT code, by perturbation theory on a 3×3×3 mesh, with the cells as VASP had relaxed them. The ions' part of κ is VASP's, with Born charges from a finite field at one k-point. The spectrum is VASP's, of independent electrons on a 3×3×3 mesh, with the empty bands raised by HSE06's shift. Tauc's line is fitted where α is 30,000 to 200,000 per cm, and no gap is given where it ends well below the cells' lowest transitions. The index is at 633 nm, from our DFT code's ε∞, with that spectrum's dispersion.", "check_against_measurements": {"summary": "Against measurements on dense films and bulk glasses of oxides and oxynitrides, this method's mean error, and its root-mean-square error in a change, were: density 1% low and 5% (45 cases); Young's modulus 18% low and 21% (29 cases); index 1% high and 3% (34 cases); dielectric constant κ 3% low and 37% (76 cases); Tauc gap 13% low and 23% (31 cases, and 1 with no value). Over amorphous materials of all sorts, they were 1% high and 2% for 50 bond lengths, and 1% high and 13% for 53 coordination numbers. No formation energy or thermal conductivity was compared. Those cases had ε∞ from VASP's finite field at one k-point, so the index and κ with our DFT code's ε∞ haven't been compared with measurements.", "properties": {"density": {"bar": "met", "least_change_taken_as_resolved": "12%"}, "Young's modulus": {"bar": "missed, with an error in a change of 21% (23% among films), against a bar of 11% and 64% for predicting no change", "least_change_taken_as_resolved": "26%"}, "refractive index": {"bar": "missed, with an error in a change of 4.1% among films, against a bar of 3.5% and 19% for predicting no change", "least_change_taken_as_resolved": "7%"}, "dielectric constant κ": {"bar": "missed, with an error in a change of 37% (45% among films), against a bar of 15% and 90% for predicting no change", "least_change_taken_as_resolved": "57%"}, "mean bond length": {"bar": "missed, with an error in a change of 2.7% among films, against a bar of 2% and 22% for predicting no change", "least_change_taken_as_resolved": "4%"}, "mean coordination number": {"bar": "missed, with an error in a change of 13% (15% among films), against a bar of 10% and 69% for predicting no change", "least_change_taken_as_resolved": "17%"}}}, "density_g_per_cm3": {"mean": 5.701, "standard_error": 0.078, "cells": 6}, "youngs_modulus_gpa": {"mean": 105.926, "standard_error": 4.283, "cells": 6}, "refractive_index": {"mean": 1.984, "standard_error": 0.009, "cells": 4}, "static_dielectric_constant": {"mean": 13.009, "standard_error": 0.404, "cells": 4}, "mean_coordination": {"mean": 5.341, "standard_error": 0.032, "cells": 6}, "mean_bond_length_angstrom": {"mean": 2.028, "standard_error": 0.006, "cells": 6}, "formation_energy_ev_per_atom": {"mean": -2.081, "standard_error": 0.006, "cells": 6}, "reuss_lower_bound_on_youngs_modulus_gpa": 95.002, "neighbours": {"In": {"O": {"number": 5.796, "median_distance_angstrom": 2.166}}, "O": {"In": {"number": 1.499, "median_distance_angstrom": 2.166}, "Si": {"number": 0.578, "median_distance_angstrom": 1.635}, "Sn": {"number": 0.939, "median_distance_angstrom": 2.049}}, "Si": {"O": {"number": 4.056, "median_distance_angstrom": 1.635}}, "Sn": {"O": {"number": 5.742, "median_distance_angstrom": 2.049}}}, "notes_on_the_results": {"remarks": ["HSE06's highest filled and lowest empty levels at Γ, which may be a defect's, lie 2.79, 2.98, 2.79, 2.61 eV apart in the cells. It puts the six levels on each side of the gap 1.14 eV further apart, on average, than r²SCAN does.", "No Tauc gap is given, since the fitted line ends below the cells' lowest transitions.", "The cells' own indices are 1.964, 1.979, 1.985, 2.008, and those cells' mean density is 5.782 g/cm³."]}, "run_times": ["r²SCAN response to a field in our DFT code, 4 runs (97 to 102 atoms): 25 to 30 s each on one H100."]}